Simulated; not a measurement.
{"formula": "LaNiCuSn2", "space_group": "P4/nmm", "property": "plasma frequency and Fermi velocity", "method": {"name": "r²SCAN", "program": "The DFT code and BoltzTraP2 26.3.1", "known_error": "In our tests on 28 metals, its plasma frequencies missed the measured ones by 13% in the median and were mostly too high, most of all in the magnets Fe and FeSn, at 1.7 and 2.6 times the measured."}, "notes": ["BoltzTraP2 interpolated the bands from 654 irreducible k-points. The sums over the Fermi surface are at 300 K, without spin–orbit coupling. The plasma frequency is Drude's, unscreened. All electrons are taken to have one mean free path λ, which isn't calculated. Correlations that make electrons heavier are left out."], "values": {"plasma_frequency_eV": 4.28, "rms_fermi_velocity_1e5_m_per_s": 5.47, "resistivity_times_mean_free_path_1e-16_ohm_m2": 15.4, "lowest_plasma_frequency_eV": 3.33, "highest_plasma_frequency_eV": 4.69, "resistivity_times_mean_free_path_along_best_axis_1e-16_ohm_m2": 13.0, "resistivity_times_mean_free_path_along_worst_axis_1e-16_ohm_m2": 24.6}, "structure": {"origin_choice": 2, "cell": {"a": 4.48, "c": 10.449}, "sites": [["La", "2c", 0.25, 0.25, 0.2335], ["Ni", "2a", 0.75, 0.25, 0], ["Cu", "2c", 0.25, 0.25, 0.6375], ["Sn", "2b", 0.75, 0.25, 0.5], ["Sn", "2c", 0.25, 0.25, 0.8838]], "relaxed_in": "r²SCAN", "starting_structure": "a calculated one from the Open Quantum Materials Database"}, "ground_state": {"method": "r²SCAN", "program": "dft", "energy_above_hull_meV_per_atom": 44, "magnetic_order": "none"}, "notes_on_the_results": {"notes": ["The plasma frequency is 4.69 eV in the ab plane and 3.33 along c, with a root mean square of 4.28. On their own k-mesh, these sums have 0.49 states per eV and atom at the Fermi level.", "The resistivity times λ is 13.0 × 10⁻¹⁶ Ω m² in the ab plane and 24.6 along c, with a harmonic mean of 15.4.", "The remaining notes are on the crystal's structure and ground state.", "The crystal lies 44 meV per atom above another structure of this formula, one from OQMD in space group P4/nmm too but with its atoms arranged differently."]}, "run_times": {"this_property": ["r²SCAN single point with band energies (10 atoms, 216 k-points, bands at 50 k-points): 60 s on 4 vCPUs (Intel Xeon).", "r²SCAN single point with band energies, 6 runs (10 atoms, 216 k-points): from 7 s (bands at 105 k-points) to 51 s (bands at 320 k-points) on 16 vCPUs, summing to 2.2 min.", "BoltzTraP2, band interpolation and Boltzmann transport, 4 runs (10 atoms, 6 bands): from 3 s (50 irreducible k-points) to 8 s (654 irreducible k-points) on 4 vCPUs (Intel Xeon), summing to 20 s.", "Together these used 41 vCPU-minutes."]}}